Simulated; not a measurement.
{"formula": "Mn2TaAl", "space_group": "Fm-3m", "property": "optical response and colour of a metal", "method": {"name": "r²SCAN", "program": "dft", "known_error": "In our tests on 21 metals, its reflectance near 633 nm missed the measured one by 4 percentage points in the median, but by 19 to 28 in copper, TiN and AuAl₂, and in an earlier test by 38 in VN."}, "notes": ["The spectrum is that of independent particles, without local fields or spin–orbit coupling. The free electrons' damping isn't calculated, but taken as 0.1 eV. The transitions between bands are smeared by 0.1 eV, and their lifetimes, which would smooth peaks and dips, are left out.", "A reflectance is a flat surface's at normal incidence, and the colour is that of its mirror reflection in daylight. They and ε are means over polarisations. The film is free-standing and has that mean ε, and the sunlight is AM1.5G. The sphere is far smaller than the wavelength, and a value for a range is a mean over photon energy. The dip is the lowest clear local minimum from 390 to 750 nm, and its place is only rough.", "These are the figures of the magnetic order that is given, and can change much with that order. The plasma energy and colour can be far off if the moments are false.", "The lowest plasmon is taken as the first energy at which ε₁ rises through zero with an ε₂ under 2, or under 5 if that zero is sharp. The strongest peak of energy loss can lie far higher. Over 8 eV ε₁ often grazes zero, so the plasmon can be many eV wide, and another zero could have counted. Its energy hasn't been tested against measurement.", "The remaining notes are on the crystal's structure and ground state.", "The magnetic orders were compared without spin–orbit coupling, which is strong on Ta, and can change which is lowest.", "r²SCAN can give a metal moments that are too large, or that the real one lacks, and can choose the wrong order."], "values": {"unscreened_plasma_energy_of_free_electrons_eV": 3.93, "lowest_plasmon_eV": 19.44, "interband_onset_eV": null, "reflectance_percent": {"450 nm": 51, "550 nm": 44, "633 nm": 48, "650 nm": 49}, "permittivity_at_633_nm": {"ε1": 2.7, "ε2": 17}, "dip_in_reflectance": {"wavelength_nm": 550, "reflectance_percent": 43}, "interband_ε2": {"0.5 eV": 23, "0.75 eV": 48, "1 eV": 48, "1.25 eV": 28, "1.5 eV": 20, "2 eV": 16, "3 eV": 17, "5 eV": 11}, "colour_CIELAB": {"L*": 73, "a*": 5, "b*": -6, "C*": 7}, "sunlight_absorbed_by_an_opaque_piece_percent": 45, "daylight_through_a_10_nm_film_percent": 28, "absorption_of_a_small_sphere_in_water_um2_per_um3": {"400 to 700 nm": 13, "700 to 1350 nm": 5.8}, "mean_interband_ε2_from_800_to_2500_nm": 35}, "structure": {"cell": {"a": 6.145}, "sites": [["Mn", "8c", 0.25, 0.25, 0.25], ["Ta", "4a", 0, 0, 0], ["Al", "4b", 0.5, 0.5, 0.5]], "relaxed_in": "r²SCAN", "starting_structure": "a calculated one from the Materials Project"}, "ground_state": {"method": "r²SCAN", "program": "dft", "energy_above_hull_meV_per_atom": 24, "magnetic_order": "ferrimagnetic"}, "notes_on_the_results": {"notes": ["The mean ε₁ first rises through zero at 0.55 eV, but with an ε₂ of 34 that is too damped to count as a plasmon. The lowest zero that is sharp, or has little loss, is the plasmon at 19.44 eV.", "Up to 8 eV, the mean ε₂ of the transitions between bands has local peaks of 52 at 0.9 eV and 20 at 2.7 eV. It is already over 1 at 0.3 eV, the lowest energy that is looked at, so no onset is given. A clear window, in which it stays under 1 just above the plasmon, is looked for only where the plasmon lies under 5 eV.", "The absorption of a small sphere of it in water has no strong, clear peak between 0.5 and 5 eV, but rises to 47 μm² per μm³ by 5 eV. The sphere's plasmon needs ε₁ near −3.5 and a small ε₂."]}, "run_times": {"this_property": ["r²SCAN single point with independent-particle optics (4 atoms, 15×15×15 k-mesh, 34 empty bands, k·p interpolation between the k-points, spin-polarised): 2.1 min on 4 vCPUs (AMD EPYC)."]}}